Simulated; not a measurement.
{"formula": "Ca3Sn4", "space_group": "Immm", "property": "optical response and colour of a metal", "method": {"name": "r²SCAN", "program": "dft", "known_error": "In our tests on 21 metals, its reflectance near 633 nm missed the measured one by 4 percentage points in the median, but by 19 to 28 in copper, TiN and AuAl₂, and in an earlier test by 38 in VN."}, "notes": ["The spectrum is that of independent particles, without local fields or spin–orbit coupling. The free electrons' damping isn't calculated, but taken as 0.1 eV. The transitions between bands are smeared by 0.1 eV, and their lifetimes, which would smooth peaks and dips, are left out.", "A reflectance is a flat surface's at normal incidence, and the colour is that of its mirror reflection in daylight. They and ε are means over polarisations. The film is free-standing and has that mean ε, and the sunlight is AM1.5G. The sphere is far smaller than the wavelength, and a value for a range is a mean over photon energy.", "The lowest plasmon is taken as the first energy at which ε₁ rises through zero with an ε₂ under 2, or under 5 if that zero is sharp. The strongest peak of energy loss can lie far higher. Over 8 eV ε₁ often grazes zero, so the plasmon can be many eV wide, and another zero could have counted. Its energy hasn't been tested against measurement."], "caution": "The crystal's structure or ground state is in some doubt; see the notes after the results.", "values": {"unscreened_plasma_energy_of_free_electrons_eV": 3.53, "least_unscreened_plasma_energy_over_polarisations_eV": 3.08, "polarisation_of_plasmon_and_onset": "along a", "lowest_plasmon_eV": 12.12, "interband_onset_eV": null, "reflectance_percent": {"450 nm": 47, "550 nm": 43, "633 nm": 41, "650 nm": 40}, "permittivity_at_633_nm": {"ε1": 9.8, "ε2": 15}, "interband_ε2": {"0.5 eV": 20, "0.75 eV": 15, "1 eV": 16, "1.25 eV": 15, "1.5 eV": 9.5, "2 eV": 16, "3 eV": 17, "5 eV": 5.6}, "colour_CIELAB": {"L*": 72, "a*": 0, "b*": -5, "C*": 5}, "sunlight_absorbed_by_an_opaque_piece_percent": 53, "daylight_through_a_10_nm_film_percent": 27, "width_of_hyperbolic_range_eV": 0.0, "absorption_of_a_small_sphere_in_water_um2_per_um3": {"400 to 700 nm": 10, "700 to 1350 nm": 9.5}, "mean_interband_ε2_from_800_to_2500_nm": 15}, "structure": {"cell": {"a": 4.375, "b": 4.767, "c": 20.573}, "sites": [["Ca", "2a", 0, 0, 0], ["Ca", "4j", 0.5, 0, 0.1819], ["Sn", "4i", 0, 0, 0.4296], ["Sn", "4j", 0.5, 0, 0.3384]], "relaxed_in": "r²SCAN", "starting_structure": "a guess, made by putting other elements into a known structure and scaling its cell"}, "ground_state": {"method": "r²SCAN", "program": "dft", "energy_above_hull_meV_per_atom": 98, "magnetic_order": "none"}, "notes_on_the_results": {"notes": ["The free electrons' plasma energy is 3.53 eV (4.0 along a, 3.5 along b and 3.1 along c). The plasmon is given for light polarised along a, where the crystal conducts best. That polarisation's ε₁ first rises through zero at 0.98 eV, but with an ε₂ of 11 that is too damped to count as a plasmon. The lowest zero that is sharp, or has little loss, is the plasmon at 12.12 eV.", "Up to 8 eV, the mean ε₂ of the transitions between bands has a local peak of 17 at 2.8 eV. For light polarised along a, the ε₂ of the transitions between bands is already over 1 at 0.3 eV, the lowest energy that is looked at, so no onset is given. A clear window, in which it stays under 1 just above the plasmon, is looked for only where the plasmon lies under 5 eV.", "At 633 nm, by axis, ε is 8.2 + 15i along a, 7.6 + 4.4i along b and 14 + 27i along c. Depending on the polarisation, it reflects 43% along a, 26% along b and 54% along c, a contrast of 28 points.", "Between 0.5 and 5 eV, a small sphere of it in water absorbs with its most prominent peak at 1.36 eV, where its cross-section for each volume is 15 μm² per μm³ and ε is −1.4 + 3.8i for the polarisation that absorbs most. By 5 eV that cross-section has risen further, to 94. The sphere's plasmon needs ε₁ near −3.5 and a small ε₂.", "From 2.45 eV to 4.50 eV, ε₁ is negative for one polarisation and positive for another, and that is the widest of several such stretches. But to count as hyperbolic it has to be larger in size than ε₂ in both, and no such range is 0.05 eV wide. Within that stretch it comes nearest at 3.04 eV, where ε is −2.3 + 23i along a, 7.7 + 11i along b and −10 + 15i along c.", "The remaining notes are on the crystal's structure and ground state.", "The crystal's relaxation moved far from the starting structure.", "Another structure of this formula, one built by analogy with a form of Ca₃Ge₄, in space group P6_3/m, lies 51 meV per atom below the crystal."]}, "run_times": {"this_property": ["r²SCAN single point with independent-particle optics (7 atoms, 320 k-points, 160-point k-mesh for the optics, 118 bands, k·p interpolation between the k-points): 1.7 min on 4 vCPUs (AMD EPYC)."]}}